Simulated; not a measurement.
{"formula": "PbO", "space_group": "Pbcm", "property": "Seebeck coefficient against doping and temperature", "of": {"carriers": "holes"}, "method": {"name": "Boltzmann equation at a constant relaxation time, on r²SCAN's bands with spin–orbit coupling and without rVV10", "program": "The DFT code and BoltzTraP2 26.3.1"}, "notes": ["BoltzTraP2 interpolated the bands from 397 k-points that symmetry leaves distinct, and misses further points near the edges by about 2 meV.", "Each mass is that of one parabolic band with as many holes and the same conductivity or Seebeck coefficient.", "The values without an axis are for grains of all orientations side by side.", "While one sign of carrier conducts, the coefficient depends on how the relaxation time changes with energy, and not on its length. The second set of values has scattering in proportion to the density of states, which in doped crystals missed measurements by more, nearly always falling short, and sometimes had the wrong sign.", "Doping only moves the Fermi level in the static crystal's bands, which is crude at 10²¹ per cm³. Phonon drag and polarons are left out, and whether the crystal can be so doped or so heated isn't calculated.", "The remaining notes are on the crystal's structure and ground state.", "The gap in r²SCAN+rVV10 is typically 20 to 30% too narrow, by our tests.", "With spin–orbit coupling a gap in r²SCAN+rVV10 is usually too narrow, so it needn't be nearer the real one than the gap without."], "caution": "Some of these results are doubtful; see the notes after them.", "structure": {"cell": {"a": 5.93, "b": 5.509, "c": 4.706}, "sites": [["Pb", "4d", 0.2298, 0.0109, 0.25], ["O", "4d", 0.1329, 0.407, 0.25]], "relaxed_in": "r²SCAN+rVV10", "starting_structure": "a measured one from the Crystallography Open Database"}, "values": {"net_doping_per_cm3": [1e+18, 1e+19, 1e+20, 1e+21], "seebeck_coefficient_microvolt_per_K": {"300 K": [753, 555, 357, 164], "600 K": [823, 624, 426, 229], "900 K": [858, 660, 462, 264]}, "seebeck_coefficient_with_scattering_by_density_of_states_microvolt_per_K": {"300 K": [718, 519, 322, 137], "600 K": [793, 595, 397, 203], "900 K": [834, 636, 438, 242]}, "seebeck_coefficient_by_axis_microvolt_per_K": {"a": {"300 K": [734, 535, 337, 142], "600 K": [798, 599, 401, 205], "900 K": [836, 638, 439, 242]}, "b": {"300 K": [749, 551, 353, 161], "600 K": [811, 613, 415, 216], "900 K": [838, 639, 441, 241]}, "c": {"300 K": [813, 615, 416, 210], "600 K": [871, 672, 474, 271], "900 K": [898, 700, 501, 300]}}, "conductivity_over_relaxation_time_1e18_per_ohm_m_s": {"300 K": [0.0071, 0.071, 0.72, 7.8], "600 K": [0.0077, 0.078, 0.78, 7.9], "900 K": [0.0077, 0.077, 0.77, 7.7]}, "conductivity_over_relaxation_time_by_axis_1e18_per_ohm_m_s": {"a": {"300 K": [0.011, 0.11, 1.1, 11], "600 K": [0.0097, 0.097, 0.96, 9.3], "900 K": [0.0086, 0.086, 0.86, 8.3]}, "b": {"300 K": [0.0066, 0.066, 0.67, 7.1], "600 K": [0.0069, 0.069, 0.69, 6.9], "900 K": [0.0063, 0.063, 0.63, 6.2]}, "c": {"300 K": [0.0039, 0.04, 0.41, 5.5], "600 K": [0.0067, 0.067, 0.68, 7.5], "900 K": [0.0082, 0.082, 0.83, 8.7]}}, "fermi_level_below_the_valence_band_top_eV": {"300 K": [-0.16, -0.1, -0.04, 0.04], "600 K": [-0.37, -0.25, -0.13, 0.0], "900 K": [-0.6, -0.42, -0.24, -0.05]}, "conductivity_mass_in_electron_masses": {"300 K": [4.0, 4.0, 3.9, 3.6], "600 K": [3.6, 3.6, 3.6, 3.6], "900 K": [3.6, 3.6, 3.6, 3.6]}, "seebeck_mass_in_electron_masses": {"300 K": [7.5, 7.5, 7.4, 6.9], "600 K": [6.4, 6.4, 6.4, 6.2], "900 K": [5.6, 5.6, 5.6, 5.5]}, "highest_power_factor_over_relaxation_time_1e10_W_per_m_K2_s": {"300 K": 21, "600 K": 42, "900 K": 54}, "doping_at_that_power_factor_per_cm3": {"300 K": 1e+21, "600 K": 1e+21, "900 K": 1e+21}, "seebeck_coefficient_at_that_power_factor_microvolt_per_K": {"300 K": 164, "600 K": 229, "900 K": 264}, "gap_of_these_bands_eV": 2.35}, "ground_state": {"method": "r²SCAN+rVV10", "program": "dft", "energy_above_hull_meV_per_atom": 0, "magnetic_order": "none"}, "notes_on_the_results": {"notes": ["The bands have a gap of 2.35 eV, against a gap of 2.47 eV without spin–orbit coupling.", "Within 0.3 eV of their top, the valence bands have maxima at Γ (one valley), at the zone-boundary point k = (0.5, 0, 0) (one valley, 0.03 eV lower) and at a point near k = (0, 0.33, 0) (2 valleys, 0.15 eV lower). Here k is in the reciprocal axes of the conventional cell. Valleys with a barrier of under 15 meV between them count as one.", "The highest power factor is sought among the dopings of 10¹⁷ to 10²¹ per cm³ that give the coefficient the carriers' own sign, and leave the Fermi level within 0.5 eV of the gap. At 300, 600 and 900 K it is still rising at one of those limits."], "on_the_method": {"known_error": "In our only tests with gaps over 1 eV in r²SCAN, on three oxides and TiCoSb, whose gaps reach 2.2 eV, it fell short of all 14 measured coefficients, typically by a third."}}, "run_times": {"this_property": ["r²SCAN single point, 2 runs (8 atoms): 4 s (240 k-points) and 5 s (72 k-points) on 4 vCPUs (AMD EPYC 9R45).", "r²SCAN single point with band energies, 4 runs (8 atoms, 72 k-points): from 4 s (bands at 15 k-points) to 12 s (bands at 49 k-points) on 4 vCPUs, summing to 29 s.", "r²SCAN+SOC single point with band energies, 2 runs (8 atoms, 72 k-points): 11 s (bands at 14 k-points) and 14 s (bands at 54 k-points) on 4 vCPUs (AMD EPYC 9R45).", "r²SCAN+SOC single point with band energies, 2 runs (8 atoms, 72 k-points): 13 s (bands at 125 k-points) and 15 s (bands at 244 k-points) on 16 vCPUs (AMD EPYC).", "BoltzTraP2, band interpolation and Boltzmann transport (8 atoms, 10 bands, 397 irreducible k-points): 15 s on 4 vCPUs (Intel Xeon).", "BoltzTraP2, band interpolation and search for valleys (8 atoms, 10 bands, 397 irreducible k-points): 12 s on 4 vCPUs (Intel Xeon).", "Together these used 13 vCPU-minutes."]}}